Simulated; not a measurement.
{"formula": "KAgZnSe2", "space_group": "Cmme", "property": "band gap", "method": {"name": "HSE06, without phonons or spin–orbit coupling, but for the values that name the coupling", "program": "dft", "known_error": "In our tests on 80 compounds of Cu or Ag, HSE06 missed the measured gap by 0.35 eV on average, and was usually too narrow."}, "structure": {"cell": {"a": 5.838, "b": 13.692, "c": 6.526}, "sites": [["K", "4g", 0, 0.25, 0.2593], ["Ag", "4c", 0, 0, 0], ["Zn", "4b", 0.25, 0, 0.5], ["Se", "8m", 0, 0.1122, 0.7017]], "relaxed_in": "r²SCAN+rVV10", "starting_structure": "a calculated one from the Alexandria database"}, "values": {"band_gap_eV": 2.25, "gap_type": "direct", "valence_top_at": "Γ", "conduction_bottom_at": "Γ", "least_direct_gap_eV": 2.25, "band_gap_with_spin_orbit_eV": 2.25}, "ground_state": {"method": "r²SCAN+rVV10", "program": "dft", "energy_above_hull_meV_per_atom": 43, "band_gap_eV": 1.74, "magnetic_order": "none"}, "notes_on_the_results": {"notes": ["Spin–orbit coupling doesn't change the gap in r²SCAN on this structure, and so is taken not to change HSE06's."]}, "run_times": {"this_property": ["HSE06 single point with band energies (10 atoms, 36 k-points, bands at 3 k-points): 22 s on 16 vCPUs (Intel Xeon).", "r²SCAN single point, 2 runs (10 atoms): 9 s (36 k-points) and 18 s (160 k-points) on 4 vCPUs (Intel Xeon).", "r²SCAN single point with band energies, 2 runs (10 atoms, 36 k-points): 9 s (bands at 4 k-points) and 20 s (bands at 63 k-points) on 4 vCPUs (Intel Xeon).", "r²SCAN+SOC single point with band energies (10 atoms, 36 k-points, with a search for the band edges over many further k-points): 13 s on 16 vCPUs (Intel Xeon).", "Together these used 13 vCPU-minutes.", "Of these, the runs added for a study of the band edges with spin–orbit coupling (methods run: r²SCAN, r²SCAN+SOC) used 7.2 vCPU-minutes.", "A calculation may also rest on runs that weren't added for it."]}}